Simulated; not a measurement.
{"formula": "NiTi2Te4", "space_group": "C2/m", "property": "magnetic ground state among collinear orders", "method": {"name": "r²SCAN", "program": "dft", "known_error": "On metals of V to Ni other than oxides and halides in our tests, it told rightly whether a magnet has a net moment or is an antiferromagnet in 82 of 96, made strong magnets' net moments 14% too large on average, and gave moments to 13 of 22 that have no magnetic order. Its competing phases and elements may have used any of our builds. Put on one zero, their energies agreed within 0.13 meV per atom in nine of ten, but about one magnetic run in fifty ended in another state."}, "notes": ["The moments are spins alone, and a site's is that within a sphere whose radius is about 0.4 of its atom's shortest bond.", "A label such as Te1 counts that element's sites, in the structure's order.", "The values with spin–orbit coupling rest on a further run, with no atom moved and the spins started along c. All the others leave it out.", "The polarisation is averaged over about 0.1 eV.", "Moments that are too large can reverse the polarisation's sign, as they do in iron.", "In our tests r²SCAN made most magnetic metals' net moments too large, a few by over half. A weak moment can be several times too large, and even a large one may not be real."], "caution": "Some of these results are doubtful; see the notes after them.", "values": {"magnetic_order": "ferrimagnetic", "kind_of_order_is_decided_in_this_method": true, "net_moment_μB_per_formula_unit": 0.06, "magnetisation_T": 0.004, "site_moments_μB": {"Ni": -0.69, "Ti": 0.45, "Te1": -0.06, "Te2": -0.07}, "spin_polarisation_at_fermi_level_percent": 57, "with_spin_orbit": {"sizes_of_spin_moments_μB": {"Ni": 0.69, "Ti": 0.48}, "net_spin_moment_μB_per_formula_unit": 0.12}, "without_it_on_the_same_k_points": {"sizes_of_spin_moments_μB": {"Ni": 0.7, "Ti": 0.46}, "net_spin_moment_μB_per_formula_unit": 0.08}, "list_of_orders": [{"order": "the ground state's order (spins opposed in all of the Ni–Ti pairs at 3.16 Å, none of the Ti–Ti pairs at 3.69 Å, none of the Ni–Ni pairs at 3.87 Å, none of the Ti–Ti pairs at 4.06 Å, all of the Ni–Ti pairs at 5.00 Å and all at 5.03 Å)", "energy_meV_per_magnetic_atom": 0}, {"order": "spins opposed in all of the Ni–Ti pairs at 3.16 Å, none of the Ti–Ti pairs at 3.69 Å, none of the Ni–Ni pairs at 3.87 Å, all of the Ti–Ti pairs at 4.06 Å, all of the Ni–Ti pairs at 5.00 Å and none at 5.03 Å", "energy_meV_per_magnetic_atom": 7.0}, {"order": "spins opposed in all of the Ni–Ti pairs at 3.16 Å, all of the Ti–Ti pairs at 3.69 Å, none of the Ni–Ni pairs at 3.87 Å, none of the Ti–Ti pairs at 4.06 Å, all of the Ni–Ti pairs at 5.00 Å and all at 5.03 Å (0.5 μB on Ni and 0.2 μB on Ti)", "energy_meV_per_magnetic_atom": 8.3}]}, "structure": {"cell": {"a": 14.19, "b": 3.869, "c": 6.71, "beta": 117.49}, "sites": [["Ni", "2a", 0, 0, 0], ["Ti", "4i", 0.2511, 0, 0.2672], ["Te", "4i", 0.1138, 0, 0.4503], ["Te", "4i", 0.378, 0, 0.0424]], "relaxed_in": "r²SCAN", "starting_structure": "a calculated one from the Alexandria database"}, "ground_state": {"method": "r²SCAN", "program": "dft", "energy_above_hull_meV_per_atom": 92}, "notes_on_the_results": {"notes": ["By their coarse meshes of k-points, the list's energies can be several meV off.", "Spins are opposed in all of the Ni–Ti pairs at 3.16 Å and in none of the Ti–Ti pairs at 3.69 Å.", "This is the lowest state found from 13 collinear starts. The list's distances and energies, per Ni or Ti atom, are from rougher runs with fewer k-points, on the structure relaxed from parallel spins. Some spins of a parallel start turned over by themselves, so there is no relaxed parallel state to compare with. The list leaves out further states, from +11.4 up."]}}